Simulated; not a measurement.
{"property": "core-level binding energies and their shifts (XPS)", "surface": "TiN(111), with a full layer of O in the places of the next N, and H on one O in three", "species": "NMe3 (trimethylamine), adsorbed whole. Its N is bonded to 1 H of the surface. It donates 1 hydrogen bond.", "structure_from": "r²SCAN+rVV10 in our DFT code relaxed it, after a search with a learned potential. It's the lowest structure found in which the adsorbate stays whole, and its reactions, which may lead lower, weren't searched for. In that functional it lies at -1.14 eV from the clean slab and the free adsorbate.", "series": ["Core levels after adsorption of ammonia and the methylamines on TiN(111), with a full layer of O in the places of the next N, and H on one O in three, changing the number of methyl groups", "Core levels after adsorption of NMe3 on the metals, nitrides and oxides that meet in selective deposition, changing the surface", "Core levels after adsorption of NMe3 on TiN(111), changing how the surface is ended"], "slab": "The slab was cut from the bulk crystal, with 7 atomic layers, of which 4 are Ti. The lowest 3 are held at the bulk's places. A held layer of O covers its back. Here its cell has 48 Ti, 37 N, 24 O, 13 H and 3 C in all, on 0.93 nm², which makes 1.08 of the added species per nm². The full, ordered layer is an idealised ending.", "definition": "A binding energy is the energy that takes one electron out of that atom's core shell, with the other electrons relaxed and the nuclei held, as in the main line of an X-ray photoelectron spectrum (XPS). It counts from the Fermi level. For a shift from a gas, the clean face's work function is added. A shift is this line less the other, so that a positive one is a higher binding energy. Its initial-state part is the change in the depth of the shell's Kohn–Sham level without a hole, and its final-state part is the rest, which is negative where the hole is better screened. Satellites, multiplets and vibrations are left out.", "method": "Plane-wave PAW DFT in VASP 6.6.1, in r²SCAN, RPBE and PBEsol, all on that one structure, with a cutoff of 450 eV, real-space projectors, Gaussian smearing of 0.15 eV, a shifted 3×3 mesh, and the Coulomb kernel cut off across the vacuum. The PAW files are Ti_sv, N_GW, O, H and C. Each energy is the difference of two self-consistent total energies, with and without the hole (ΔSCF). The hole is spherical and has no spin, and the rest of the core is frozen. The runs have no spin. The electron goes to the Fermi level. Our own classical correction, for a charge and its mirror image with the calculated dipole, takes out the repulsion of the hole's periodic images. Charges are Bader's, from critic2, and count the hole's own. They're only a rough guide to a shift, since a hole makes its atom's basin swell, and the border between two atoms of one element moves easily. So a species' gain of Bader electrons overstates what the hole draws from the slab, most of all where its atom is bonded to the surface. A bond here is a distance within about 0.4 Å of the sum of two covalent radii.", "scale": "The calculation gives only differences, so each functional is made to match one measured line of each element, which no shift depends on: N 1s at 405.52 eV in NH3 gas (as given by Jana and Herbert, 2023); C 1s at 290.84 eV in CH4 gas (as given by Wang and Chong, 2025); O 1s at 539.9 eV in H2O gas (as given by Ozaki et al., 2016); Ti 2p3/2 at 453.8 eV from the Fermi level in titanium (as given by the X-Ray Data Booklet).", "known_errors": "Our lab check was on faces of metals, clean and with atoms or small molecules. r²SCAN missed 19 measured shifts of the substrate's own top atoms by 0.07 eV on average, or 20% of their mean size (RPBE by 0.06 eV and PBEsol by 0.06 eV), and by 0.1 at most, and had the right sign in 15 of the 15 of 0.2 eV or more. It missed 34 binding energies by 0.20 eV on average, or 0.05% (RPBE by 0.26 eV and PBEsol by 0.27 eV), and by 0.7 at most. In a change of those from one species or surface to another it missed by 0.29 eV, or 23% of the changes' mean size. That met our own marks. It had no case like this one, with such a species on this sort of substrate, so these values' errors may be larger. The scale of Ti is set in a metallic crystal, and carries over to other materials less well. On such scales r²SCAN's binding energies of gases were off from measurements by -0.1 to +0.1 eV for Sn, -1.2 to -0.3 eV for Ti, -1.1 to -0.3 eV for Cr, +0.3 to +0.4 eV for Fe and +0.2 to +0.9 eV for Co (at most 0.3%), and no other element was tested. A distance between such a line and another element's has that error too, and shifts between like compounds should be surer. On the molecules by which we chose the PAW files, r²SCAN's shifts differed on average from those of all-electron PySCF, whose whole core relaxes, by 0.04 eV for N (1%; 8 molecules; 0.02 eV in the final-state part alone), 0.05 eV for C (1%; 10 molecules; 0.03 eV in the final-state part alone), 0.03 eV for O (2%; 8 molecules; 0.05 eV in the final-state part alone) and 0.09 eV for Ti (3%; 3 molecules; 0.10 eV in the final-state part alone). In tests on Al, Cu or Ru, a line moved by 0.02 eV on average and 0.07 at most with the holes twice as far apart, at the same coverage (6 holes, in PBEsol); by 0.01 eV on average and 0.02 at most with a finer k-mesh (6 holes, in PBEsol); by 0.04 eV on average and 0.14 at most with a cutoff of 600 eV and exact projectors (6 holes, in r²SCAN). At the top of a tall species the holes' distance moved one by 0.11 eV. No thicker slab of a metal was tested. No shift of a surface species from a free molecule was checked against measurements, and such a one also has the error of the face's vacuum level. The lines are for this coverage, and include the field of the species in the other cells. In three PBEsol tests outside metals, a quarter of the coverage moved a line by 0.14 to 0.37 eV, or 14 to 27% of the species' change to the vacuum level. A line also depends on its structure: bonds 0.02 Å shorter moved one molecule's Hf 4f by 0.22 eV.", "substrate": {"about": "Its own lines are of a hole in a supercell of 128 atoms of the bulk crystal, at the slab's calculated lattice. The scales' crystals have lattices of their own, so even a pure metal's line can differ a little from the one that sets its scale.", "binding_energy_eV": {"Ti 2p3/2": {"r²SCAN": 454.73, "RPBE": 454.75, "PBEsol": 454.76}, "N 1s": {"r²SCAN": 397.22, "RPBE": 397.22, "PBEsol": 397.43}}, "clean_face's_work_function_eV": {"r²SCAN": 3.48, "RPBE": 3.35, "PBEsol": 3.56}, "work_function_with_the_species_in_r²SCAN_eV": 2.08}, "lines": [{"line": "N 1s", "atom": "N1", "which_is": "N in NMe3 (which has no bond to the surface), bonded to H and 3 C", "atoms_like_it_with_itself": 1, "bond_lengths_ang": {"H": [1.16], "C": [1.47, 1.47, 1.47]}, "hydrogen_bonds": ["donated to O, 1.31 Å from the H"], "height_over_the_clean_face's_outermost_heavy_atom_ang": 2.4, "doubt": "With a hole in every cell the work function is under 2 eV, so the species probably draws too many electrons. In one such test, putting the holes twice as far apart cut those by 30%, and the line by 0.11 eV. The hole draws much of an electron from the slab, although its species has no bond to the surface. That state may be weak in a spectrum, whose main line would then lie higher.", "binding_energy_eV": {"r²SCAN": 402.74, "RPBE": 402.62, "PBEsol": 402.67}, "shifts": [{"from": "the substrate's own line", "eV": {"r²SCAN": 5.53, "RPBE": 5.4, "PBEsol": 5.24}, "initial-state_part_in_r²SCAN_eV": 3.02, "final-state_part_in_r²SCAN_eV": 2.51}, {"from": "free NMe3's N bonded to 3 C", "eV": {"r²SCAN": 1.47, "RPBE": 1.23, "PBEsol": 1.32}, "initial-state_part_in_r²SCAN_eV": 3.06, "final-state_part_in_r²SCAN_eV": -1.59}], "in_r²SCAN": {"bader_charge_without_and_with_the_hole_e": [-1.17, -1.15], "species'_gain_of_bader_electrons_with_the_hole": 0.49, "correction_for_the_hole's_images_already_included_eV": -0.03}}, {"line": "C 1s", "atom": "C2", "which_is": "C in NMe3 (which has no bond to the surface), bonded to 3 H and N", "atoms_like_it_with_itself": 3, "bond_lengths_ang": {"H": [1.09, 1.09, 1.09], "N": [1.47]}, "height_over_the_clean_face's_outermost_heavy_atom_ang": 2.8, "doubt": "With a hole in every cell the work function is under 2 eV, so the species probably draws too many electrons. In one such test, putting the holes twice as far apart cut those by 30%, and the line by 0.11 eV. The hole draws much of an electron from the slab, although its species has no bond to the surface. That state may be weak in a spectrum, whose main line would then lie higher.", "binding_energy_eV": {"r²SCAN": 287.68, "RPBE": 287.5, "PBEsol": 287.49}, "shifts": [{"from": "free NMe3's C bonded to 3 H and N", "eV": {"r²SCAN": -0.1, "RPBE": -0.37, "PBEsol": -0.24}, "initial-state_part_in_r²SCAN_eV": 1.54, "final-state_part_in_r²SCAN_eV": -1.64}], "in_r²SCAN": {"bader_charge_without_and_with_the_hole_e": [0.31, -0.86], "species'_gain_of_bader_electrons_with_the_hole": 0.61, "correction_for_the_hole's_images_already_included_eV": 0.0}}, {"line": "O 1s", "atom": "O3", "which_is": "surface O bonded to 3 Ti", "atoms_like_it_with_itself": 1, "bond_lengths_ang": {"Ti": [2.03, 2.03, 2.04]}, "hydrogen_bonds": ["accepted from N, 1.31 Å from the H"], "height_over_the_clean_face's_outermost_heavy_atom_ang": -0.1, "doubt": "With a hole in every cell the work function is under 2 eV, so the species probably draws too many electrons. In one such test, putting the holes twice as far apart cut those by 30%, and the line by 0.11 eV.", "binding_energy_eV": {"r²SCAN": 530.72, "RPBE": 530.57, "PBEsol": 530.76}, "in_r²SCAN": {"bader_charge_without_and_with_the_hole_e": [-1.29, -0.82], "correction_for_the_hole's_images_already_included_eV": -0.01}}], "agreement_of_the_functionals": {"shifts_whose_sign_they_agree_on": 3, "shifts_whose_sign_they_disagree_on": 0, "their_mean_span": "0.27 eV, or 11% of the shifts' mean size"}, "clean_face's_top_atoms'_binding_energies_in_r²SCAN_eV": ["O bonded to H and 3 Ti, 0.0 Å deep: 532.67", "N bonded to 6 Ti, 2.3 Å deep: 397.35", "O bonded to 3 Ti, 0.1 Å deep: 530.14"], "structure": {"about": "In Å, with z along the outward normal. The atoms with lines are numbered, and the rest of the species and the slab's nearest atoms follow.", "cell_ang": [[10.347, 0.0, 0.0], [-5.174, 8.961, 0.0], [0.0, 0.0, 24.0]], "atoms": ["N1 0.00 0.00 0.00", "C2 -0.66 1.25 0.41", "O3 -0.01 0.00 -2.47", "H -0.01 0.00 -1.16", "C -0.75 -1.20 0.40", "C 1.42 -0.05 0.40", "H -1.76 -1.14 -0.02", "H -0.26 -2.07 -0.03", "H -0.79 -1.27 1.49", "H -0.11 2.09 -0.02", "H -0.69 1.32 1.50", "H -1.67 1.26 -0.01", "H 1.86 -0.95 -0.03", "H 1.50 -0.06 1.49", "H 1.93 0.81 -0.03", "Ti 0.87 -1.51 -3.49", "Ti -1.77 0.01 -3.49", "Ti 0.87 1.53 -3.49", "O 2.57 -1.49 -2.46", "O -0.01 2.98 -2.46", "O 2.56 1.50 -2.46", "O -2.59 -1.48 -2.46", "O -0.01 -2.97 -2.46", "O -2.59 1.49 -2.46", "N 1.71 0.01 -4.69", "N -0.87 1.50 -4.69", "N -0.87 -1.48 -4.69", "Ti -0.01 0.01 -5.89", "Ti -1.69 -2.90 -3.50", "Ti -1.69 2.92 -3.50", "Ti 3.35 0.01 -3.50"]}, "run_times": ["the ground state of a slab in VASP, in PBEsol and then RPBE and then r²SCAN (125 atoms): 1,802 s on 16 vCPUs (AMD EPYC).", "a core hole of a slab in VASP, in PBEsol and then RPBE and then r²SCAN, 3 runs (125 atoms): 2,988 to 5,305 s each on 16 vCPUs (AMD EPYC)."]}